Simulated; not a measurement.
{"formula": "Ti4CrMn5", "space_group": "P4/mmm", "property": "magnetocrystalline anisotropy and orbital moments", "method": {"name": "r²SCAN with spin–orbit coupling, in the projected form, by second variation, summed by tetrahedra", "program": "dft", "known_error": "On 20 ferromagnetic metals in our tests, given their measured structures and orders, it had the measured easy direction for 16 and the anisotropy constant within a factor of two for 10, but another order can reverse its sign. r²SCAN has no unique form for spins that can tilt. On 60 random magnets with small cells, in the DFT code but with smearing, older PAW data and coarser k-meshes, the spin–orbit part in its multicollinear form, which we trust less, differed from the projected form's by a median of 21%, and had the other sign for 6. In the projected form, second variation came within 10% of self-consistent runs for 56 of the 58 of those that had both."}, "notes": ["These values belong to the calculated collinear order, which may well not be the real one, and another order would have others.", "The anisotropy field is 2K/M, the magnetic hardness is √(K/μ₀M²), and the bound on the energy product is for a coercivity as large as that field.", "The anisotropy is for 0 K, and includes the dipolar energy. We haven't tested the orbital moments against measurements.", "The remaining notes are on the crystal's structure and ground state.", "r²SCAN puts the magnetic metals Cr, Fe and Co too low in energy beside many of their compounds, so one that has been made can seem unstable, most of all where that element is among its competing phases.", "r²SCAN can give a metal moments that are too large, or that the real one lacks, and can choose the wrong order.", "r²SCAN's large moments on Mn made several metals' volumes over 5% too large in our tests."], "values": {"anisotropy_constant_MJ_per_m3": 0.076, "anisotropy_energy_meV_per_magnetic_atom": 0.011, "easy_axis": "c", "direction_is_clear_of_the_k_point_error": true, "anisotropy_field_T": 0.56, "magnetic_hardness_parameter": 0.9, "bound_on_the_energy_product_kJ_per_m3": 23, "spin_magnetisation_T": 0.34, "orbital_moments_μB": {"spins along c": {"Ti1": -0.011, "Ti2": -0.009, "Cr": -0.015, "Mn1": 0.007, "Mn2": 0.008, "Mn3": 0.011}, "spins along a": {"Ti1": -0.011, "Ti2": -0.01, "Cr": -0.016, "Mn1": 0.009, "Mn2": 0.01, "Mn3": 0.01}}}, "structure": {"cell": {"a": 3.015, "c": 15.341}, "sites": [["Ti", "2g", 0, 0, 0.2042], ["Ti", "2g", 0, 0, 0.3961], ["Cr", "1a", 0, 0, 0], ["Mn", "1d", 0.5, 0.5, 0.5], ["Mn", "2h", 0.5, 0.5, 0.0975], ["Mn", "2h", 0.5, 0.5, 0.3001]], "relaxed_in": "r²SCAN", "starting_structure": "a calculated one from the Alexandria database"}, "ground_state": {"method": "r²SCAN", "program": "dft", "energy_above_hull_meV_per_atom": 11, "magnetic_order": "ferrimagnetic"}, "notes_on_the_results": {"notes": ["In the calculated order, spins are opposed in all of the Cr–Mn2 pairs at 2.60 Å and in none of the Mn2–Mn2 pairs at 2.99 Å. An element's sites are numbered as they come in the structure. The real crystal's pattern can be another.", "Spin–orbit coupling is added to the collinear state by second variation. In r²SCAN the spin moments within atomic spheres are Ti1 −0.89, Ti2 −0.83, Cr −2.92, Mn1 2.64, Mn2 3.09, Mn3 1.69 μB. The magnetic atoms are taken to be those of Cr, Mn1, Mn2 and Mn3.", "The easy axis is c. Spins at right angles to it, along a, cost 0.0111 meV per magnetic atom more, so K = 0.076 MJ/m³, to within about 0.010 from the k-points and how they are summed.", "In meV per magnetic atom, the energy along a less that along c is made of +0.0184 from spin–orbit coupling in second variation with smearing, +0.0010 from removing the smearing and −0.0084 from the dipolar fields between the atoms (without a sample's shape). Half the change in each element's spin–orbit energy is Ti +0.0026, Cr +0.0000, Mn +0.0159. That splits what two elements cause together equally between them, and would add up to the first part if second order were exact.", "Orbital moments are means over a site's atoms, projected on orthogonalised (Löwdin) atomic orbitals, in second variation, and positive where parallel to the atom's spin.", "The dipolar part is summed over the spin density of the run without spin–orbit coupling. It leaves out each atom's field on itself, taking an atom to be all the points that lie nearest to it. With touching spheres as the atoms, it would be −0.0082 meV per magnetic atom, in place of −0.0084.", "In its projected form, r²SCAN sees the spin density only along the direction that is being tested, so a tilt of the spins away from that direction has no exchange field.", "The finest k-mesh has 2,304 points. The directions' energies are summed on it by tetrahedra, which have no smearing but converge more slowly with the k-mesh. The density, the spin and orbital moments and the elements' shares have a Gaussian smearing of 0.1 eV. The PAW data and the cutoff, of 528 eV, are the defaults of the DFT code."]}, "run_times": {"this_property": ["r²SCAN single point (10 atoms, 288 k-points, spin-polarised): 32 s on 4 vCPUs (Intel Xeon).", "NumPy and SciPy, dipolar sum over the spin density: 7 s on 4 vCPUs (Intel Xeon).", "r²SCAN single point with force-theorem magnetic anisotropy, continued from the converged state (10 atoms, 288 k-points, 2,304-point k-mesh for the non-self-consistent bands, spin-polarised): 4.0 min on 4 vCPUs (Intel Xeon).", "Together these used 19 vCPU-minutes."]}}